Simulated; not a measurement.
{"formula": "TbPS", "space_group": "Pnma", "property": "Bader charges", "method": {"name": "r²SCAN, with Bader's analysis of the density", "program": "our DFT code", "known_error": "In our tests on ten compounds of lanthanides with 4f in the core, our DFT code's charge on the lanthanide was 0.03 to 0.08 e higher than VASP's, and no other element's differed by more."}, "notes": ["A Bader charge is not an oxidation state: in a salt it's usually smaller, and in an alloy it also counts how the atoms share the space.", "Our own script averages the atoms' charges, and gives any maximum of the density on a bond between two like atoms of a non-metal or metalloid to those atoms.", "The remaining notes are on the crystal's structure and ground state.", "Tb is calculated as trivalent, with its 4f electrons held in the core, so their moment and levels are left out. Its PAW file is pslibrary's, regenerated with an added f projector that was set by agreement with VASP."], "values": {"mean_charges_e": {"Tb": 1.87, "P": -0.57, "S": -1.3}, "mean_basin_volumes_Å3": {"Tb": 15.5, "P": 20.8, "S": 24.1}}, "structure": {"cell": {"a": 5.392, "b": 5.349, "c": 16.757}, "sites": [["Tb", "4c", 0.0136, 0.25, 0.1469], ["Tb", "4c", 0.4848, 0.25, 0.862], ["P", "8d", 0.2037, 0.539, 0.9973], ["S", "4c", 0.01, 0.25, 0.3162], ["S", "4c", 0.4861, 0.25, 0.689]], "relaxed_in": "r²SCAN", "starting_structure": "a calculated one from the Materials Project"}, "ground_state": {"method": "r²SCAN", "program": "our DFT code", "energy_above_hull_meV_per_atom": 0, "magnetic_order_without_4f_moments": "none"}, "notes_on_the_results": {"notes": ["The remaining notes are on the crystal's structure and ground state.", "At its size, the gap in r²SCAN is typically 20 to 40% too narrow, by our tests, and can be under half the real one."]}, "run_times": {"this_property": ["Our DFT code, r²SCAN single point with Bader charges (24 atoms, 100 k-points): 14 s on 16 vCPUs (AMD EPYC)."]}}